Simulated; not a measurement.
{"material": "amorphous Hf₇₄Lu₁₈Ti₈ oxide", "family": "amorphous high-κ oxides", "design": {"base": "Hf", "second": "Ti", "second_percent": 8, "third": "Lu", "third_percent": 18, "fourth": null, "fourth_percent": 0, "nitrogen": 0}, "nominal_atomic_percent": {"Hf": 25.43, "Lu": 6.19, "O": 65.64, "Ti": 2.75}, "method": "One cell of this glass, which learned potentials quenched from the melt and DFT then relaxed. One cell's values scatter about the glass's. Springs kept the hot anions from pairing. So fast a quench leaves more disorder than a real glass has, and the composition may really crystallise or unmix. VASP then calculated the cells in r²SCAN+rVV10 at one k-point, without spin. A cell counts as relaxed if no force is over 0.15 eV/Å. A learned potential proposes how the ions follow a strain or a field, and directions in which it slides are pinned. That can leave one cell's modulus a fifth too high. The moduli are Voigt's averages, an upper bound. Neighbours are counted within 1.32 times the cation's usual distance to its three nearest anions, and their means are over the cations. The mean bond length averages each kind of bond's median. The formation energy is from the elements' crystals and molecules, whose runs had their own cutoff and k-meshes, with no correction. The electrons' responses are plain r²SCAN's. The spectrum is of independent electrons on a finer mesh, with the empty bands raised by HSE06's shift. Tauc's line is fitted where α is 30,000 to 200,000 per cm, and no gap is given where it ends well below the cells' lowest transitions. The index is at 633 nm, from ε∞ in a finite field, with that spectrum's dispersion.", "check_against_measurements": {"summary": "Against measurements on dense films and bulk glasses of oxides and oxynitrides, this method's mean error, and its root-mean-square error in a change, were: density 1% low and 5% (45 cases); Young's modulus 18% low and 21% (29 cases); index 1% high and 3% (34 cases); dielectric constant κ 3% low and 37% (76 cases); Tauc gap 13% low and 23% (31 cases, and 1 with no value). Over amorphous materials of all sorts, they were 1% high and 2% for 50 bond lengths, and 1% high and 13% for 53 coordination numbers. No formation energy or thermal conductivity was compared.", "properties": {"density": {"bar": "met", "least_change_taken_as_resolved": "12%"}, "Young's modulus": {"bar": "missed, with an error in a change of 21% (23% among films), against a bar of 11% and 64% for predicting no change", "least_change_taken_as_resolved": "26%"}, "refractive index": {"bar": "missed, with an error in a change of 4.1% among films, against a bar of 3.5% and 19% for predicting no change", "least_change_taken_as_resolved": "7%"}, "dielectric constant κ": {"bar": "missed, with an error in a change of 37% (45% among films), against a bar of 15% and 90% for predicting no change", "least_change_taken_as_resolved": "57%"}, "Tauc gap": {"bar": "missed, with an error in a change of 23%, against a bar of 9% and 39% for predicting no change", "least_change_taken_as_resolved": "26%"}, "mean bond length": {"bar": "missed, with an error in a change of 2.7% among films, against a bar of 2% and 22% for predicting no change", "least_change_taken_as_resolved": "4%"}, "mean coordination number": {"bar": "missed, with an error in a change of 13% (15% among films), against a bar of 10% and 69% for predicting no change", "least_change_taken_as_resolved": "17%"}}}, "atoms_in_the_cell": {"Hf": 25, "Lu": 6, "O": 65, "Ti": 3}, "density_g_per_cm3": 9.38, "youngs_modulus_gpa": 143.475, "mean_coordination": 6.559, "mean_bond_length_angstrom": 2.133, "formation_energy_ev_per_atom": -3.71, "static_dielectric_constant": 21.777, "refractive_index": 2.135, "tauc_gap_ev": 4.643, "bulk_modulus_gpa": 135.001, "shear_modulus_gpa": 54.229, "electronic_dielectric_constant": 4.421, "hse06_gap_between_levels_at_gamma_ev": 4.474, "failures": [], "structure_from_the_learned_potential": {"cubic_cell_side_angstrom": 10.684, "positions_angstrom": {"Hf": [[0.469, 0.64, 7.935], [5.724, 0.575, 4.481], [4.958, 7.72, 5.317], [5.197, 10.067, 7.795], [6.002, 10.293, 1.52], [0.356, 3.532, 2.592], [5.36, 2.587, 10.434], [3.757, 6.979, 8.389], [2.081, 3.243, 9.7], [4.629, 4.512, 4.749], [9.029, 8.071, 1.692], [6.611, 5.565, 2.337], [8.223, 9.717, 6.368], [3.172, 10.624, 0.024], [2.963, 1.763, 5.44], [0.96, 7.947, 9.529], [9.577, 5.443, 10.516], [3.411, 5.909, 1.152], [2.958, 9.506, 3.012], [8.348, 0.728, 9.651], [1.553, 6.59, 3.616], [8.007, 2.51, 1.841], [4.809, 4.148, 7.849], [6.381, 7.288, 10.101], [8.731, 6.381, 7.557]], "Lu": [[0.308, 0.497, 0.752], [1.761, 5.222, 6.606], [7.191, 2.199, 6.908], [10.072, 0.084, 4.001], [3.31, 2.691, 2.294], [1.738, 8.902, 6.164]], "O": [[3.599, 3.917, 0.382], [3.867, 8.717, 6.998], [1.694, 1.171, 9.684], [3.907, 2.694, 8.942], [9.694, 2.07, 3.125], [4.486, 1.333, 1.139], [7.851, 6.336, 0.569], [4.229, 9.411, 1.205], [1.975, 0.493, 6.57], [4.646, 2.44, 4.163], [5.299, 5.726, 9.162], [1.587, 9.396, 0.098], [7.234, 8.958, 0.632], [3.145, 8.044, 4.598], [9.301, 8.049, 6.557], [2.656, 6.88, 10.188], [7.349, 7.489, 8.402], [5.553, 9.523, 3.389], [10.449, 4.836, 4.098], [8.024, 6.922, 3.055], [8.9, 3.22, 6.158], [2.898, 4.91, 8.423], [7.552, 0.724, 5.358], [1.808, 2.53, 3.941], [0.984, 2.763, 7.713], [4.674, 0.357, 9.422], [8.319, 5.978, 5.508], [10.442, 7.489, 3.083], [6.042, 3.895, 6.2], [9.676, 9.968, 1.969], [4.531, 4.616, 2.682], [8.576, 4.705, 8.839], [1.208, 9.709, 4.064], [1.357, 2.697, 1.04], [7.562, 3.984, 3.46], [10.053, 6.862, 8.927], [3.446, 3.547, 6.288], [5.049, 0.977, 6.495], [4.52, 6.14, 6.578], [9.476, 4.212, 1.452], [9.267, 1.788, 0.42], [6.816, 1.077, 2.789], [5.309, 6.616, 1.137], [0.605, 7.113, 5.35], [1.872, 7.138, 7.676], [10.383, 5.064, 6.961], [1.738, 5.083, 2.168], [10.004, 0.046, 6.313], [4.931, 8.44, 9.275], [6.376, 2.935, 8.741], [5.699, 6.244, 4.172], [2.69, 7.509, 2.236], [10.429, 7.198, 0.552], [6.573, 3.751, 1.016], [2.246, 0.402, 1.882], [6.24, 9.109, 6.049], [1.11, 9.429, 8.166], [9.189, 1.866, 8.262], [6.841, 1.153, 0.272], [3.662, 0.141, 4.392], [9.936, 10.318, 9.614], [2.739, 5.353, 4.685], [0.292, 4.245, 9.627], [7.234, 10.614, 8.044], [8.734, 9.112, 4.412]], "Ti": [[8.82, 4.364, 4.79], [10.015, 3.636, 7.99], [9.418, 7.39, 4.652]]}}, "structure_relaxed_by_dft": {"cubic_cell_side_angstrom": 10.583, "positions_angstrom": {"Hf": [[0.603, 0.599, 7.998], [5.81, 0.425, 4.438], [4.853, 7.735, 5.125], [5.089, 10.005, 7.695], [5.922, 10.285, 1.428], [0.354, 3.572, 2.709], [5.277, 2.528, 10.23], [3.582, 7.03, 8.248], [2.041, 3.27, 9.64], [4.613, 4.487, 4.637], [8.924, 7.954, 1.734], [6.52, 5.48, 2.196], [8.153, 9.324, 6.511], [3.005, 10.375, 10.393], [3.018, 1.729, 5.351], [0.839, 8.04, 9.618], [9.496, 5.373, 10.471], [3.404, 5.89, 1.078], [2.797, 9.492, 2.838], [8.352, 0.294, 9.697], [1.605, 6.608, 3.505], [7.951, 2.463, 1.689], [4.76, 4.194, 7.692], [6.323, 7.34, 9.883], [8.619, 6.244, 7.57]], "Lu": [[0.342, 0.622, 1.137], [1.686, 5.228, 6.482], [7.137, 2.034, 6.947], [9.663, 0.063, 4.104], [3.305, 2.638, 2.232], [1.618, 8.875, 6.065]], "O": [[3.583, 3.889, 0.33], [3.804, 8.657, 6.823], [1.589, 1.242, 9.786], [3.805, 2.72, 8.762], [9.705, 1.929, 2.943], [4.62, 1.36, 1.175], [7.774, 6.399, 0.482], [4.176, 9.397, 1.131], [2.014, 0.481, 6.543], [4.621, 2.416, 4.085], [5.288, 5.833, 8.921], [1.437, 9.271, 0.627], [7.25, 9.092, 0.308], [2.983, 8.043, 4.491], [9.413, 7.762, 6.519], [2.58, 6.924, 10.096], [7.331, 7.727, 8.118], [5.649, 9.334, 3.293], [10.033, 4.824, 4.119], [7.984, 6.701, 3.007], [8.811, 3.085, 6.147], [2.835, 4.981, 8.317], [7.697, 0.542, 5.367], [1.784, 2.558, 3.948], [0.96, 2.668, 7.693], [4.655, 0.468, 9.327], [8.036, 5.907, 5.574], [10.359, 7.468, 3.09], [6.055, 3.874, 6.061], [9.363, 9.888, 2.021], [4.523, 4.62, 2.557], [8.461, 4.599, 8.822], [1.076, 9.803, 3.916], [1.293, 2.805, 1.115], [7.355, 3.86, 3.394], [9.899, 6.829, 8.947], [3.412, 3.538, 6.187], [5.067, 1.02, 6.387], [4.386, 6.133, 6.415], [9.321, 4.132, 1.478], [9.243, 1.64, 0.308], [6.857, 1.034, 2.778], [5.287, 6.637, 0.996], [0.677, 6.933, 5.278], [1.657, 7.244, 7.63], [10.221, 4.969, 6.951], [1.657, 5.134, 2.082], [10.093, 10.241, 6.47], [4.802, 8.464, 9.166], [6.275, 3.06, 8.586], [5.619, 6.238, 4.052], [2.814, 7.469, 2.171], [10.365, 7.083, 0.651], [6.549, 3.746, 0.89], [2.399, 0.607, 1.804], [6.132, 9.121, 5.93], [1.966, 9.574, 8.677], [9.154, 1.615, 8.273], [6.861, 1.199, 0.187], [3.714, 0.074, 4.282], [10.029, 9.808, 9.405], [2.692, 5.268, 4.529], [0.259, 4.194, 9.54], [7.132, 10.491, 8.028], [8.565, 8.796, 4.514]], "Ti": [[8.423, 4.285, 4.835], [9.864, 3.481, 7.944], [9.367, 7.111, 4.657]]}}, "run_times": ["melt and quench on the learned potential PET-MAD-S 1.6 (with VASP's single points, to correct its pressure), 6 runs (99 atoms): 7,979 to 9,565 s each on 4 vCPUs (AMD EPYC).", "r²SCAN+rVV10 relaxation in VASP, 6 runs (99 atoms): 4,911 to 10,521 s each on 16 vCPUs (AMD EPYC, Intel Xeon).", "r²SCAN response to a field in VASP, 3 runs (99 atoms): 1,977 to 2,901 s each on 16 vCPUs (AMD EPYC).", "r²SCAN+rVV10 force constants in VASP, 3 runs (99 atoms): 1,694 to 2,156 s each on 16 vCPUs (AMD EPYC).", "r²SCAN+rVV10 elastic constants in VASP, 5 runs (99 atoms): 2,246 to 3,545 s each on 16 vCPUs (AMD EPYC, Intel Xeon).", "HSE06 levels in VASP, 3 runs (99 atoms): 319 to 462 s each on 16 vCPUs (AMD EPYC).", "r²SCAN optical spectrum in VASP, 3 runs (99 atoms): 687 to 1,214 s each on 16 vCPUs (AMD EPYC)."]}